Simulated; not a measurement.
{"formula": "Ca4Al2Si2O11", "space_group": "C2", "property": "lattice thermal conductivity", "of": {"temperature_K": 600}, "method": {"name": "the phonons' Boltzmann equation with three-phonon, four-phonon and isotope scattering, and wave-like tunnelling between branches, on forces from r²SCAN", "program": "The DFT code, phono3py 4.13 and FourPhonon 1.3, with our own scripts for the force constants", "known_error": "In our test of r²SCAN near 300 K on 7 crystals with such strongly damped phonons, it was typically a factor of 1.4 from the measured value, and mostly too low."}, "notes": ["The crystal is taken as perfectly ordered, and any mixing of its elements on one kind of site, as in a solid solution, would usually lower the conductivity, and greatly if their masses differ widely.", "The conductivity is a mean over directions, for the perfect lattice as it is at 0 K, whether or not that survives to this temperature.", "The force constants were fitted to the forces in 142 randomly displaced supercells, with Born charges found by perturbation theory with r²SCAN.", "The strongest bonds set the cubic forces' share, which says little of a loosely held atom.", "The carriers' medians are weighted by the heat that each mode carries, and that of the free path needn't be the product of the other two. These medians follow whichever modes still carry the heat, so more scattering can raise them.", "Branches are counted from the lowest at each wavevector.", "The phonons' mesh has 350 wavevectors, and a listed mode's share of the heat is that of all its equivalent wavevectors together. The modes nearest Γ also stand for the longer waves that the mesh misses, so their shares, and those of the lowest frequencies, depend on the mesh. The four-phonon rates are sampled at random, so the lifetime and share of a mode that is scattered mostly that way can be far off.", "Tunnelling between branches is in the conductivity, and is left out of the shares of the heat and of the medians.", "The grains' walls are taken to scatter every phonon. The values by axis within one grain have the bulk crystal's tunnelling.", "An element's sites are numbered in the order in which the structure lists them.", "Wavevectors q are in the reciprocal axes of the conventional cell.", "The remaining notes are on the crystal's structure and ground state.", "The gap in r²SCAN is typically 20 to 30% too narrow, by our tests."], "caution": "Some of these results are doubtful; see the notes after them.", "structure": {"cell": {"a": 9.146, "b": 5.206, "c": 9.125, "beta": 109.52}, "sites": [["Ca", "2a", 0, 0, 0], ["Ca", "2b", 0, 0.5685, 0.5], ["Ca", "4c", 0.2382, 0.5061, 0.2215], ["Al", "4c", 0.1277, 0.507, 0.8793], ["Si", "4c", 0.1095, 0.0157, 0.3389], ["O", "2a", 0, 0.5334, 0], ["O", "4c", 0.0163, 0.7931, 0.7535], ["O", "4c", 0.0203, 0.2893, 0.2812], ["O", "4c", 0.1662, 0.9541, 0.5193], ["O", "4c", 0.2249, 0.2251, 0.9906], ["O", "4c", 0.2483, 0.9957, 0.2622]], "relaxed_in": "r²SCAN", "starting_structure": "a calculated one from the Materials Cloud three-dimensional crystals database, as copied in the data set Massive Atomic Diversity"}, "values": {"conductivity_W_per_m_K": 2.4, "conductivity_by_axis_W_per_m_K": {"a": 2.6, "b": 2.2, "c": 2.5}, "principal_conductivities_W_per_m_K": [2.2, 2.4, 2.6], "isotopically_pure_conductivity_W_per_m_K": 2.4, "conductivity_in_100_nm_grains_W_per_m_K": 2.3, "conductivity_by_axis_within_one_100_nm_grain_W_per_m_K": {"a": 2.5, "b": 2.2, "c": 2.3}, "frequency_below_which_heat_is_carried_in_100_nm_grains_cm-1": {"50%": 110, "90%": 521}, "percent_of_heat_by_the_lowest_three_branches_in_100_nm_grains": 51, "lattice_thermal_diffusivity_mm2_per_s": 0.7, "isochoric_heat_capacity_MJ_per_m3_K": 3.45, "heat_carriers": {"median_free_path_nm": 2.2, "median_speed_km_per_s": 3.5, "median_lifetime_ps": 0.69, "percent_of_heat_capacity_that_carries_half_the_heat": 1.1}, "frequency_below_which_heat_is_carried_cm-1": {"50%": 102, "90%": 504}, "percent_of_heat_by_frequency_cm-1": {"0 to 100": 49, "100 to 200": 19, "200 to 300": 11, "300 to 400": 6, "400 to 500": 5, "500 to 600": 4, "600 to 700": 1, "700 to 800": 1, "over 800": 4}, "percent_of_heat_by_branch": {"1": 18, "2": 23, "3": 14, "4": 5, "5": 2, "6": 1, "7 to 57": 37}, "modes_that_carry_the_most_heat": [{"branch": 3, "at": "q = (0, 0, 1/5)", "equivalent_wavevectors": 2, "frequency_cm-1": 75, "speed_km_per_s": 9.4, "lifetime_ps": 2.7, "percent_of_heat": 3.9}, {"branch": 2, "at": "q = (0, 1/7, 0)", "equivalent_wavevectors": 2, "frequency_cm-1": 48, "speed_km_per_s": 4.9, "lifetime_ps": 6.2, "percent_of_heat": 3.3}, {"branch": 2, "at": "q = (1/5, 0, 0)", "equivalent_wavevectors": 2, "frequency_cm-1": 38, "speed_km_per_s": 5.0, "lifetime_ps": 7.1, "percent_of_heat": 2.9}, {"branch": 1, "at": "q = (1/5, 0, −1/5)", "equivalent_wavevectors": 2, "frequency_cm-1": 47, "speed_km_per_s": 5.0, "lifetime_ps": 6.3, "percent_of_heat": 2.7}, {"branch": 1, "at": "q = (1/5, 0, 0)", "equivalent_wavevectors": 2, "frequency_cm-1": 35, "speed_km_per_s": 4.3, "lifetime_ps": 7.6, "percent_of_heat": 2.3}, {"branch": 2, "at": "q = (1/5, 1/7, 0)", "equivalent_wavevectors": 4, "frequency_cm-1": 59, "speed_km_per_s": 5.1, "lifetime_ps": 2.6, "percent_of_heat": 2.2}, {"branch": 3, "at": "q = (1/5, 0, 0)", "equivalent_wavevectors": 2, "frequency_cm-1": 65, "speed_km_per_s": 7.8, "lifetime_ps": 2.1, "percent_of_heat": 2.1}, {"branch": 2, "at": "q = (1/5, 0, −1/5)", "equivalent_wavevectors": 2, "frequency_cm-1": 50, "speed_km_per_s": 5.1, "lifetime_ps": 4.5, "percent_of_heat": 2.0}], "heat_capacity_weighted_anharmonic_linewidth_percent_of_frequency": 6.3, "cubic_forces_at_classical_thermal_displacements_percent_of_harmonic": 19, "four_phonon_percent_of_heat_carrying_phonons_scattering": 22, "tunnelling_percent_of_conductivity": 51}, "ground_state": {"method": "r²SCAN", "program": "dft", "energy_above_hull_meV_per_atom": 34, "magnetic_order": "none"}, "notes_on_the_results": {"notes": ["The direction of the lowest principal value lies along b.", "The conductivity would be 17% higher without four-phonon scattering, and unchanged in the relaxation-time approximation.", "Our own correction for the longest sound waves, which phono3py's mesh samples poorly, gives 7% of the conductivity.", "Tunnelling isn't calculated again for the mean values without four-phonon scattering, with one isotope of each element and in grains, but is held at 1.2 W/(m K).", "By the fitted force constants, the lowest optical mode at Γ is 91 cm⁻¹, with 62% of its kinetic energy on O (21% on O6 and 13% on O4) and 34% on Ca (22% on Ca2); and the lowest mode of the waves that double the cell, at q = (1/2, 1/2, 0), is 54 cm⁻¹, with 65% of its kinetic energy on O (19% on O6 and 13% on O5) and 28% on Ca (12% on Ca1).", "At 600 K its phonons are strongly damped. Heat then also shifts their frequencies, which is left out, and can change the value by a third or more.", "A separate calculation of its harmonic spectrum, by frozen waves, found no imaginary mode at its own wavevectors."]}, "run_times": {"this_property": ["Drawing of randomly displaced supercells: 3 s on 4 vCPUs (AMD EPYC).", "r²SCAN single point, 128 runs: from 7 s (57 atoms, 2×2×2 k-mesh) to 20 s (95 atoms, 6 k-points) on 16 vCPUs (AMD EPYC), summing to 28 min.", "r²SCAN single point, 18 runs (57 atoms, 6 k-points): 18 to 22 s each on 4 vCPUs (AMD EPYC), summing to 6.1 min.", "r²SCAN DFPT permittivity and Born charges with their ground state (19 atoms, 64 k-points, further k-points of its own for the field's response): 18 s on 16 vCPUs (AMD EPYC).", "phono3py and FourPhonon, phonon Boltzmann transport with three-phonon scattering and randomly sampled four-phonon processes, after a fit of force constants to given forces (19 atoms, 350 three-phonon q-points): 11 min on 16 vCPUs (Intel Xeon).", "Together these used 11 vCPU-hours."]}}